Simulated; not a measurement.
{"what": "The passage of one Ga atom through monolayer 1H-MoTe₂ with O in place of one Te of the upper face.", "series": ["Metals through monolayer 1H-MoTe₂ with O in place of one Te of the upper face (the metal changes)", "Ga through openings in monolayer 1H-MoTe₂ (the opening changes)", "Ga through sheets with O in place of one chalcogen of the upper face (the sheet changes)"], "method": "Plane-wave PAW DFT in our DFT code, with a smooth cutoff about 540 eV, Gaussian smearing of 0.01 eV, a dipole correction and a search for lower electronic states at each minimum and top. Structures, and every value that names no other method, are from r²SCAN+rVV10 on Γ alone, at its own lattice constant. The values of HSE06+rVV10, rev-vdW-DF2, RPBE are single points at those structures, and not their own minima or saddles. HSE06's rVV10 has our DFT code's own fitted damping. RPBE has no dispersion. Each value under energies includes the change that r²SCAN+rVV10 gave on a Γ-centred 3×3 k-mesh. The periodic cell is neutral, with one guest, and the sheet free-standing, with no substrate, metal film or field. Energies are static, with no zero-point or thermal terms, and with collinear spin and no spin–orbit coupling.", "search": "The learned potential PET-MAD-S 1.6 proposed the structures: it dropped the atom on up to ten spots of each face (or of one, where they're alike) and put it at 16 random places in the sheet, all within 2.6 Å of the defect's middle, and relaxed 14 ways through, of which 3 had their minima relaxed in DFT. The minima and tops given here were then relaxed in r²SCAN+rVV10, with every atom free and the cell fixed, the tops by a climbing elastic band. The atom was also dropped into the widest channel in r²SCAN+rVV10 itself. The path is the lowest over all those hops, which may be joined through copies by symmetry. Hops that looked far lower than the highest weren't climbed. No path was tried on which the atom stays behind in place of one of the sheet's, so a lower route may exist.", "lab_check": "The barriers are unchecked, as we found no measured one for a metal's passage through a known opening. Against related measurements, mostly on supported sheets or bulk crystals, r²SCAN+rVV10 missed two of our marks. Taking a top under the free atom's energy plus 0.3 eV as passable, it gave 4 of 5 reported outcomes (3 of them inferred with DFT's help), but not the only one that was blocked, Au at bilayer silica. For K on graphene it gave a binding 46% (0.46 eV) stronger, and a height just over 7% lower, than those on graphite, against marks of 25% and 7%. It met our marks on 6 bond lengths in graphene's holes (1.2% off on average; 4 are EXAFS fits of N-doped carbon powders) and on adatoms' sites and magnetism (5 of 6 right, but not Co's site).", "known_errors": "The search can miss a lower path or minimum. A second one, with other random starts and twice the effort, moved 5 of 58 random cases' barriers by over 0.1 eV: one down by 0.4 eV (53%), and four up by 8 to 14%. Another learned potential led DFT to a barrier over 0.1 eV lower in 2 of 27 (by 4 to 5%), and to such a deeper minimum in 1 of 28 (by 7% of its binding). Cells about twice as large moved 10 barriers by 0.05 eV on average (1.5% of their mean, but 45% of the smallest), and their binding energies by up to 7%, though the cases that depend most on the k-mesh weren't among them. In 4 cases VASP, on the same structures, differed by up to 0.02 eV in the barrier (at most 8%) and up to 0.13 eV in the binding energy (29% of that one).", "definitions": "A minimum counts if the guest has pulled none of the sheet's atoms from its place and lies within 3.4 Å of the defect's axis, or else only where no other was found. A landing is the lowest such one that an atom dropped from that side relaxed into, which can lie within the sheet, or at which the proposed paths stopped at over 2.3 Å from the middle on that side, if the way from there has the same top. A barrier is the path's top over that landing, so it leaves out the energy to get away again afterwards. The binding energy is the free atom's and the empty sheet's, less that of the deepest minimum that counts, which needn't lie on the path. A height is over the sheet's middle plane, as that lies about the atom. The solid metal is α-Ga.", "empty_sheet": {"cell": "Mo21O1Te41", "unstrained_lattice_constant_A": 3.54, "faces_are_alike": false, "widest_straight_channel_radius_to_the_nuclei_A": 1.92, "cell_moment_muB": {"r²SCAN+rVV10": 0.0, "HSE06+rVV10": 0.0, "rev-vdW-DF2": 0.0, "RPBE": 0.0}, "highest_filled_and_lowest_empty_level_from_the_upper_vacuum_eV": {"r²SCAN+rVV10": [-5.13, -4.0], "HSE06+rVV10": [-5.37, -3.89]}, "about": "This is the lowest form that was found from starts near the plain cut. One whose atoms have hopped to other sites could be lower.", "largest_move_as_the_opening_relaxed_A": 0.35}, "free_atom_moment_muB": {"r²SCAN+rVV10": 1.0, "HSE06+rVV10": 1.0, "rev-vdW-DF2": 1.0, "RPBE": 1.0}, "energies": {"barrier_from_above_eV": {"r²SCAN+rVV10": 2.51, "HSE06+rVV10": 2.65, "rev-vdW-DF2": 2.73, "RPBE": 2.51}, "barrier_from_below_eV": {"r²SCAN+rVV10": 1.89, "HSE06+rVV10": 2.02, "rev-vdW-DF2": 2.14, "RPBE": 2.15}, "binding_energy_eV": {"r²SCAN+rVV10": 2.18, "HSE06+rVV10": 2.46, "rev-vdW-DF2": 1.96, "RPBE": 1.27}, "top_over_the_free_atom_eV": {"r²SCAN+rVV10": 0.34, "HSE06+rVV10": 0.19, "rev-vdW-DF2": 0.77, "RPBE": 1.24}, "deepest_minimum_over_the_solid_metal_eV": {"r²SCAN+rVV10": 0.85}, "top_over_the_solid_metal_eV": {"r²SCAN+rVV10": 3.37}, "deepest_minimum_over_an_adatom_on_the_perfect_sheet_eV": {"r²SCAN+rVV10": -0.79, "HSE06+rVV10": -0.82, "rev-vdW-DF2": -0.72, "RPBE": -0.51}, "top_over_an_adatom_on_the_perfect_sheet_eV": {"r²SCAN+rVV10": 1.72, "HSE06+rVV10": 1.83, "rev-vdW-DF2": 2.01, "RPBE": 2.0}}, "agreement": {"barrier_from_above": "The 4 functionals span 0.22 eV (9% of r²SCAN+rVV10's value), and agree on the sign.", "binding_energy": "The 4 functionals span 1.19 eV (55% of r²SCAN+rVV10's value), and agree on the sign.", "top_over_the_free_atom": "The 4 functionals span 1.05 eV (309% of r²SCAN+rVV10's value), and agree on the sign."}, "rates": {"about": "log₁₀ of the passages a second of an atom at the upper landing, by Arrhenius's law with an assumed, and not calculated, attempt frequency of 10¹³ per second. It leaves out getting away on the far side, and the atom's leaving by easier ways.", "at_100_C": {"r²SCAN+rVV10": -20.9, "HSE06+rVV10": -22.8, "rev-vdW-DF2": -23.9, "RPBE": -20.9, "spread_in_decades": 3.0}, "at_400_C": {"r²SCAN+rVV10": -5.8, "HSE06+rVV10": -6.8, "rev-vdW-DF2": -7.4, "RPBE": -5.8, "spread_in_decades": 1.6}}, "landing_from_above": {"height_A": 2.99, "nearest_neighbours_A": {"O": [1.99]}, "guest_hirshfeld_moment_muB": 0.01, "guest_bader_charge_e": 0.66, "largest_move_of_a_sheet_atom_A": 0.14, "cell_moment_muB": {"r²SCAN+rVV10": 1.0, "HSE06+rVV10": 1.0, "rev-vdW-DF2": 1.0, "RPBE": 1.0}, "highest_filled_and_lowest_empty_level_from_the_upper_vacuum_eV": {"r²SCAN+rVV10": [-4.28, -3.91], "HSE06+rVV10": [-4.7, -3.81]}}, "landing_from_below": {"height_A": -3.77, "nearest_neighbours_A": {"Te": [2.89, 2.9, 2.95]}, "guest_hirshfeld_moment_muB": 0.0, "guest_bader_charge_e": 0.45, "largest_move_of_a_sheet_atom_A": 0.17, "cell_moment_muB": {"r²SCAN+rVV10": 1.0, "HSE06+rVV10": 1.0, "rev-vdW-DF2": 1.0, "RPBE": 1.0}, "highest_filled_and_lowest_empty_level_from_the_upper_vacuum_eV": {"r²SCAN+rVV10": [-4.49, -4.02], "HSE06+rVV10": [-4.94, -3.92]}}, "top_of_the_path": {"height_A": -2.42, "nearest_neighbours_A": {"Te": [2.5, 2.5, 2.56], "Mo": [2.74]}, "guest_hirshfeld_moment_muB": 0.03, "guest_bader_charge_e": 0.34, "sheet_bonds_opened": ["Mo–Te from 2.74 to 3.39 Å", "Mo–Te from 2.73 to 3.81 Å"], "largest_move_of_a_sheet_atom_A": 0.7, "cell_moment_muB": {"r²SCAN+rVV10": 1.0, "HSE06+rVV10": 1.0, "rev-vdW-DF2": 1.0, "RPBE": 1.0}, "highest_filled_and_lowest_empty_level_from_the_upper_vacuum_eV": {"r²SCAN+rVV10": [-4.68, -4.06], "HSE06+rVV10": [-4.93, -3.95]}, "energy_of_bending_the_sheet_alone_eV": 2.91}, "path": {"about": "From above to below, in r²SCAN+rVV10, without the finer mesh. Energies count from the landing from above, and the images' include the smearing's entropy.", "steps": [{"minimum_eV": 0.0, "height_A": 2.99, "nearest_neighbours_A": {"O": [1.99]}}, {"hop": "climbed", "top_eV": 1.98, "images_height_A": [2.99, 2.95, 2.87, 2.86, 2.84], "images_eV": [0.0, 0.15, 0.9, 1.98, 1.64], "images_cell_moment_muB": [1.0, 1.0, 1.0, 1.0, 1.0]}, {"minimum_eV": 1.64, "height_A": 2.84, "nearest_neighbours_A": {"O": [2.03]}}, {"hop": "climbed", "top_eV": 2.24, "images_height_A": [2.84, 2.52, 1.97, 1.54, 0.91, 0.37, 0.03], "images_eV": [1.64, 1.8, 2.11, 2.24, 1.83, 1.31, 1.15], "images_cell_moment_muB": [1.0, 1.0, 1.0, 1.0, 1.0, 1.0, 1.0]}, {"minimum_eV": 1.15, "height_A": 0.03, "nearest_neighbours_A": {"Mo": [2.49, 2.67, 2.91], "Te": [2.58, 2.61]}}, {"hop": "climbed", "top_eV": 2.5, "images_height_A": [0.03, -0.37, -0.64, -0.79, -1.21, -1.73, -2.42, -3.03, -3.77], "images_eV": [1.15, 1.41, 1.84, 1.66, 1.94, 2.18, 2.5, 1.74, 0.61], "images_cell_moment_muB": [1.0, 1.0, 1.0, 1.0, 1.0, 1.0, 1.0, 1.0, 1.0], "its_dips_relaxed": [{"minimum_eV": 1.66, "height_A": -0.8, "nearest_neighbours_A": {"Te": [2.49, 2.58], "Mo": [2.52, 2.69, 2.77]}}]}, {"minimum_eV": 0.61, "height_A": -3.77, "nearest_neighbours_A": {"Te": [2.89, 2.9, 2.95]}}], "crosses_this_far_from_the_axis_A": 2.1, "higher_paths_tops_eV": [2.81, 2.99]}, "structures": {"about": "Cartesian positions in Å, from r²SCAN+rVV10, of the guest and of 24 of the sheet's atoms about its way.", "cell": [[15.928, 3.065, 0.0], [-10.619, 12.261, 0.0], [0.0, 0.0, 18.0]], "empty": ["Mo -1.58 0.92 -0.10", "O 0.00 0.00 0.85", "Te 0.00 0.00 -2.14", "Te -1.72 2.95 1.76", "Te -1.78 3.04 -1.80", "Mo 3.52 -2.03 -0.02", "Mo 1.58 0.91 -0.10", "Te 3.41 0.01 1.76", "Te 3.52 0.02 -1.80", "Mo 0.00 4.06 -0.02", "Te 1.72 2.94 1.76", "Te 1.78 3.03 -1.80", "Mo -1.74 -5.09 0.02", "Te -0.01 -6.12 1.84", "Te 0.00 -6.14 -1.77", "Mo -3.52 -2.03 -0.02", "Te -1.69 -2.96 1.76", "Te -1.75 -3.06 -1.80", "Te -3.40 0.02 1.76", "Te -3.52 0.02 -1.80", "Mo 1.74 -5.09 0.02", "Mo 0.00 -1.82 -0.10", "Te 1.69 -2.96 1.76", "Te 1.74 -3.06 -1.80"], "landing_from_above": ["Ga 0.00 -0.50 2.82", "Mo -1.62 0.99 -0.10", "O 0.00 0.12 0.93", "Te 0.00 0.06 -2.11", "Te -1.73 2.99 1.76", "Te -1.79 3.08 -1.82", "Mo 3.52 -2.02 -0.01", "Mo 1.62 0.98 -0.10", "Te 3.42 0.02 1.77", "Te 3.52 0.02 -1.80", "Mo 0.00 4.07 -0.03", "Te 1.72 2.99 1.76", "Te 1.79 3.07 -1.81", "Mo -1.76 -5.20 0.03", "Te -0.01 -6.16 1.86", "Te 0.00 -6.18 -1.78", "Mo -3.52 -2.02 -0.01", "Te -1.70 -3.01 1.73", "Te -1.72 -3.09 -1.75", "Te -3.41 0.01 1.77", "Te -3.51 0.02 -1.80", "Mo 1.75 -5.19 0.03", "Mo -0.01 -1.74 -0.08", "Te 1.69 -3.00 1.73", "Te 1.71 -3.09 -1.75"], "landing_from_below": ["Ga 0.00 -2.29 -3.89", "Mo -1.60 0.97 -0.12", "O 0.00 0.10 0.82", "Te 0.00 0.15 -2.23", "Te -1.73 2.97 1.76", "Te -1.80 3.09 -1.81", "Mo 3.53 -2.00 -0.03", "Mo 1.60 0.96 -0.12", "Te 3.39 0.03 1.75", "Te 3.53 0.04 -1.82", "Mo 0.00 4.07 -0.02", "Te 1.72 2.96 1.76", "Te 1.80 3.09 -1.80", "Mo -1.75 -5.23 0.03", "Te -0.01 -6.16 1.87", "Te 0.00 -6.21 -1.79", "Mo -3.54 -2.00 -0.03", "Te -1.65 -2.99 1.67", "Te -1.75 -3.12 -1.74", "Te -3.38 0.02 1.75", "Te -3.52 0.04 -1.82", "Mo 1.74 -5.23 0.03", "Mo -0.01 -1.69 -0.16", "Te 1.64 -2.98 1.67", "Te 1.74 -3.12 -1.73"], "top_of_the_path": ["Ga -0.23 -1.96 -2.56", "Mo -1.62 0.99 -0.21", "O 0.00 0.12 0.73", "Te 0.05 0.52 -2.43", "Te -1.73 2.93 1.72", "Te -1.82 3.16 -1.82", "Mo 3.57 -2.06 0.05", "Mo 1.59 1.06 -0.14", "Te 3.37 0.03 1.76", "Te 3.53 0.02 -1.75", "Mo 0.01 4.08 -0.01", "Te 1.71 2.97 1.80", "Te 1.83 3.17 -1.82", "Mo -1.78 -5.22 -0.06", "Te -0.05 -6.12 1.84", "Te 0.02 -6.20 -1.80", "Mo -3.59 -2.02 -0.14", "Te -1.65 -2.98 1.54", "Te -2.23 -3.41 -2.15", "Te -3.36 -0.03 1.67", "Te -3.54 0.04 -1.89", "Mo 1.73 -5.16 0.04", "Mo 0.32 -1.71 0.11", "Te 1.80 -3.07 1.87", "Te 1.89 -3.15 -1.75"]}, "run_times": ["relaxation with r²SCAN+rVV10 in our DFT code (3 atoms): 9 s on 8 vCPUs (AMD EPYC).", "starting structures, relaxed by the learned potential PET-MAD-S 1.6 (63 atoms): 37 s on 4 vCPUs (AMD EPYC).", "r²SCAN+rVV10 relaxations in our DFT code, with searches for lower electronic states, 18 runs (63 to 64 atoms): 151 to 1,594 s each on 16 vCPUs (AMD EPYC, AMD EPYC 9755, Intel Xeon).", "a search for resting places and paths, by the learned potential PET-MAD-S 1.6 (64 atoms): 1,297 s on 8 vCPUs (AMD EPYC).", "r²SCAN+rVV10 climbing elastic band in our DFT code, with a search for lower electronic states at its top, 10 runs (64 atoms): 1,955 to 7,346 s each on 16 vCPUs (AMD EPYC, AMD EPYC 9755, Intel Xeon).", "single points in our DFT code, with searches for lower electronic states, by r²SCAN+rVV10, rev-vdW-DF2, RPBE, 5 runs (1 to 64 atoms): 339 to 2,403 s each on 16 vCPUs (AMD EPYC, AMD EPYC 9755, Intel Xeon).", "HSE06+rVV10 single point in our DFT code, started from r²SCAN+rVV10's, with searches for lower electronic states, 3 runs (64 atoms): 69 to 77 s each on one H100.", "single points in our DFT code, with searches for lower electronic states, by r²SCAN+rVV10 (63 atoms): 360 s on 16 vCPUs (AMD EPYC 9755).", "HSE06+rVV10 single point in our DFT code, started from r²SCAN+rVV10's, with searches for lower electronic states, 2 runs (1 to 63 atoms): 23 to 50 s each on one H200.", "r²SCAN+rVV10 relaxation of the solid metal in our DFT code (4 atoms): 34 s on 8 vCPUs (AMD EPYC)."]}